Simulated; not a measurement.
{"formula": "La3In", "space_group": "Pm-3m", "property": "magnetic ordering temperature, exchange couplings and magnons", "method": {"name": "r²SCAN linear response, with a classical Monte Carlo", "program": "The DFT code and UppASD 6.0.2"}, "notes": ["The spins are turned slightly, with all the electrons free to relax, and the energy is mapped on E = −Σ J e·e over pairs of unit vectors, so a positive J favours parallel spins.", "The Curie–Weiss temperature is much rougher than an ordering temperature, and can have the wrong sign where couplings compete.", "A coupling's neighbours are the number of such pairs that an atom of its first site has, on average.", "The remaining notes are on the crystal's structure and ground state.", "A real form can lie above another if it is made at high pressure or temperature. DFT can also misrank two forms, as r²SCAN puts rutile above anatase, and hcp Co above bcc."], "caution": "Some of these results are doubtful; see the notes after them.", "structure": {"cell": {"a": 5.081}, "sites": [["La", "3c", 0, 0.5, 0.5], ["In", "1a", 0, 0, 0]], "relaxed_in": "r²SCAN", "starting_structure": "a measured one from the Crystallography Open Database"}, "values": {"curie_temperature_K": 93, "mean_field_temperature_K": 115, "curie_weiss_temperature_K": 115, "model_keeps_the_order": true, "magnon_bandwidth_meV": 333, "mean_spins_with_what_they_induce_μB": {"La": 0.34}, "chief_couplings": [{"pair": "La–La", "distance_Å": 3.59, "neighbours": 8, "J_meV": 3.51}, {"pair": "La–La", "distance_Å": 5.08, "neighbours": 2, "J_meV": -1.83}, {"pair": "La–La", "distance_Å": 5.08, "neighbours": 4, "J_meV": 0.25}, {"pair": "La–La", "distance_Å": 6.22, "neighbours": 16, "J_meV": -0.18}, {"pair": "La–La", "distance_Å": 7.19, "neighbours": 4, "J_meV": 1.94}, {"pair": "La–La", "distance_Å": 7.19, "neighbours": 8, "J_meV": -1.21}, {"pair": "La–La", "distance_Å": 9.5, "neighbours": 32, "J_meV": 0.15}, {"pair": "La–La", "distance_Å": 10.78, "neighbours": 16, "J_meV": 0.14}, {"pair": "La–La", "distance_Å": 10.78, "neighbours": 8, "J_meV": -0.08}, {"pair": "La–La", "distance_Å": 14.37, "neighbours": 4, "J_meV": 0.25}, {"pair": "La–La", "distance_Å": 14.37, "neighbours": 8, "J_meV": 0.01}]}, "ground_state": {"method": "r²SCAN", "program": "dft", "energy_above_hull_meV_per_atom": 6, "magnetic_order": "ferromagnetic", "kind_of_order_is_decided_in_this_method": false}, "notes_on_the_results": {"notes": ["No d or f shell in it has a moment of over 0.25 μB, so the model takes the atoms with the largest moments for its spins. Such moments needn't act as rigid spins, so its temperatures may be far off.", "In this calculation it is a metal.", "All of one atom's couplings add up to: La +29.8 meV. The model fades them out between 12 and 24 Å, and each sum is of the faded ones, though the chief couplings are given whole.", "In the model this order is stable against every small turn, so no spiral, canting or other order lies lower.", "Moments this small change their size as they turn, which the model leaves out, so the temperatures may be wrong by a factor of two or more. Couplings that oppose this order cancel 45% of those that favour it. The Monte Carlo's figure is sensitive to errors in that share.", "The magnons are from linear spin-wave theory without anisotropy, and the stiffness D of ħω = Dq² is 1150 meV Å². That is an exchange stiffness A of 3.6 pJ/m. But the long waves depend too much on distant couplings for that to be given as a value. The higher magnons would be broadened by the electrons' spin flips. The model holds these small moments at a fixed size, so its magnons may be far off.", "The response is on a k-mesh of 686 points, with a smearing of 0.1 eV.", "A metal's distant couplings converge slowly. In our test on 142 metals of up to 16 atoms, by the force theorem, a k-mesh 1.5 times as fine, with the couplings faded out by 36 Å, changed the mean-field temperature by a median 1%. It changed those stiffnesses and magnon speeds that we would give as values by a median 3%, and one in ten by over 14%, and it reversed the order's stability against small turns in 9 of the metals.", "The remaining notes are on the crystal's structure and ground state.", "The crystal lies 6 meV per atom above another structure of this formula, one built by analogy with a form of Pr₃In, in space group P6_3/mmc.", "The magnetic order is undecided, since the lowest states are too close to rank with confidence. DFT often gives a metal weak moments that the real one lacks, so this one's may not be real."]}, "run_times": {"this_property": ["r²SCAN single point (4 atoms, 108 k-points, spin-polarised, light settings): 5 s on 4 vCPUs (AMD EPYC).", "r²SCAN single point with exchange couplings (4 atoms, 686 k-points, spin-polarised): 9.2 min on 8 vCPUs (Intel Xeon).", "UppASD, classical Heisenberg Monte Carlo temperature scan with the model's ground state and spin waves (3 spins and 1,974 couplings per cell, supercells of some thousands of spins): 4.1 min on 4 vCPUs (AMD EPYC).", "Together these used 91 vCPU-minutes."]}}